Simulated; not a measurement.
{"formula": "Hf2FeAl", "space_group": "P4/mmm", "property": "magnetic ground state among collinear orders", "method": {"name": "r²SCAN", "program": "dft", "known_error": "On metals of V to Ni other than oxides and halides in our tests, it told rightly whether a magnet has a net moment or is an antiferromagnet in 82 of 96, made strong magnets' net moments 14% too large on average, and gave moments to 13 of 22 that have no magnetic order. Its competing phases and elements may have used any of our builds. Put on one zero, their energies agreed within 0.13 meV per atom in nine of ten, but about one magnetic run in fifty ended in another state."}, "notes": ["The moments are spins alone, and a site's is that within a sphere whose radius is about 0.4 of its atom's shortest bond.", "The values with spin–orbit coupling rest on a further run, with no atom moved and the spins started along c. All the others leave it out.", "r²SCAN puts the magnetic metals Cr, Fe and Co too low in energy beside many of their compounds, so one that has been made can seem unstable, most of all where that element is among its competing phases.", "Plain r²SCAN's moments in the antiferromagnetic metals that we tested were about right where the measured ones are large, but 1 to 2 μB too high where those are about 2 μB or less. Plain r²SCAN also gives moments, small or large, to many metals that have no magnetic order."], "caution": "Some of these results are doubtful; see the notes after them.", "values": {"magnetic_order": "antiferromagnetic", "kind_of_order_is_decided_in_this_method": true, "net_moment_μB_per_formula_unit": 0.0, "site_moments_μB": {"Hf": [0.21, -0.21], "Fe": [1.8, -1.8]}, "with_spin_orbit": {"sizes_of_spin_moments_μB": {"Hf": 0.2, "Fe": 1.81}}, "without_it_on_the_same_k_points": {"sizes_of_spin_moments_μB": {"Hf": 0.2, "Fe": 1.81}}, "list_of_orders": [{"order": "the ground state's order (spins opposed in none of the Fe–Fe pairs at 3.24 Å and all at 6.62 Å)", "energy_meV_per_magnetic_atom": -4.0}, {"order": "spins opposed in none of the Fe–Fe pairs at 3.24 Å and half at 6.62 Å", "energy_meV_per_magnetic_atom": -2.3}, {"order": "parallel spins", "energy_meV_per_magnetic_atom": 0}, {"order": "spins opposed in 1/4 of the Fe–Fe pairs at 3.24 Å and all at 6.62 Å", "energy_meV_per_magnetic_atom": 80}, {"order": "spins opposed in all of the Fe–Fe pairs at 3.24 Å and all at 6.62 Å", "energy_meV_per_magnetic_atom": 130}]}, "structure": {"cell": {"a": 3.255, "c": 6.547}, "sites": [["Hf", "2g", 0, 0, 0.229], ["Fe", "1c", 0.5, 0.5, 0], ["Al", "1d", 0.5, 0.5, 0.5]], "relaxed_in": "r²SCAN", "starting_structure": "a calculated one from the Alexandria database"}, "ground_state": {"method": "r²SCAN", "program": "dft", "energy_above_hull_meV_per_atom": 88}, "notes_on_the_results": {"notes": ["By their coarse meshes of k-points, the list's energies can be several meV off.", "Spins are parallel out to 6.51 Å, and opposed in all of the Fe–Fe pairs at 6.55 Å and in none at 7.28 Å. The spins form alternating (001) layers, 6.5 Å apart.", "This is the lowest state found from 14 collinear starts. The list's distances and energies, per Fe, are from rougher runs with fewer k-points, on the structure relaxed from parallel spins. With the two compared states relaxed and with the full k-points, this state lies 5.9 meV per Fe below parallel spins. The list leaves out further states, from +80 up."]}}